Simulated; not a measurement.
{"fragment": "CH3", "formula": "CH3", "covered_by": "C6H6*, 3 in the cell, or 1.7 a nm²", "abbreviations": {"C6H6": "benzene, C6H6"}, "face": "Mo(110)", "about": "Part of a network of reactions for the thermal atomic layer deposition of Mo on itself. The slab was cut from the crystal at rev-vdW-DF2's lattice (a = 3.149 Å), and is 6.7 Å thick, with its lowest 50% of atoms held. In rev-vdW-DF2's tests of this slab with Cl, CO and an adatom, a finer k-mesh than the energies' moved an energy of adsorption by up to 0.03 eV (1.5%), a wider cell (where the site was the same) by 0.02 eV (0.8%), and more held layers by 0.02 eV (0.9%), where the percentages are of those energies' mean size. ", "method": "Plane-wave PAW DFT in our DFT code. rev-vdW-DF2 made the structures and vibrations, from starts that learned potentials proposed, and r²SCAN+rVV10, optB88-vdW and RPBE are single points on those structures. optB88-vdW is close kin to rev-vdW-DF2, so their agreement shows little. RPBE has no dispersion, so it binds large fragments too weakly, to the slab and to each other. A star marks what is adsorbed. Energies are electronic, with no zero-point energy unless they say so. PET-MAD ran with D3 dispersion. The slab is Mo100, with its lowest 50 atoms held, in a cell of 1.75 nm² by 22.5 Å, with a dipole correction. Its k-mesh is 2×2 shifted for structures and 3×3 for energies, which are extrapolated from a Gaussian smearing of 0.2 eV. Each energy had a search for lower electronic states. rev-vdW-DF2's also tested for a magnet, and the other methods have spin only where it found one. In a bond or a structure the slab's atoms are marked (s) and the layer's (l), and z is from the slab's highest atom under the layer alone. Atoms count as bonded within 1.22 times the sum of their covalent radii plus 0.1 Å, and hollows of different stacking aren't told apart. Wavenumbers are with the slab held still, so by the reduced mass the stretch of a bond to one of its atoms is too low, by up to about half where that atom is much the lighter. The layer is held still too, so the stretch of a heavy atom's bond to one of its light atoms can be several times too low. The layer's copies are spectators, and whatever the equation names is added to them. Every structure has that same count, which stay whole on the slab but are arranged anew, and its energy is taken against the layer alone, as its own search arranged it, which needn't be the lowest way. What is added can squeeze the spectators into the rest of a small cell, which can cost more than on a wide face at this coverage. Only a metal atom that is added, bare or in a complex, may bond to spectators, and not if one of its ligands is their like. Any other bond to one counts as another species, and so as another step. Whether such a layer would form, or last at a process's temperature, isn't tested here.", "the_layer_alone_in_rev-vdW-DF2": {"copies_by_their_bonds": {"C to 1 Mo (×3); C to 2 Mo (×2); C to 3 Mo": 3}}, "known_errors": ["Against 9 binding energies of H, O and small molecules on Ru, Rh and Ir, derived from measurements, the mean absolute error was 0.33 eV (29% of the mean size) in rev-vdW-DF2, 0.49 (43%) in r²SCAN+rVV10, 0.33 (29%) in optB88-vdW and 0.29 (25%) in RPBE. In rev-vdW-DF2, all of them were too strong. RPBE's error is mostly that of NH₃ and two alkanes, which it binds too weakly or not at all. In rev-vdW-DF2, 7 differences between them of over 0.2 eV (0.61 on average) were 25% off, and 100% had the right sign. So rev-vdW-DF2 missed our pass mark (0.2 eV and 25%, with differences under 50% off and 85% right in sign). Trends between faces are barely tested. No measured case had a halogen, a precursor or a large ligand, or was on Mo or a compound.", "That check is of clean faces. Among spectators only two values were checked, water's binding among O on Ru and CO's barrier to burning among O on Rh (with 0.44 of a layer, against the measured 0.5), and the mean absolute error was 0.18 eV (20% of the mean size) in rev-vdW-DF2, 0.33 (37%) in r²SCAN+rVV10, 0.18 (21%) in optB88-vdW and 0.27 (30%) in RPBE. These are too few for a pass.", "A lower arrangement may exist. A fragment that is no step's reactant has seldom had such a start.", "Of 161 random states and tops on covered faces, a search twice as long from another seed found one lower by over 0.1 eV for 29 (18%), by 1.12 eV at most, and only a higher one for 25. It found one for 1 of the 2 that had none.", "In 14 random cases with no spin in the narrower cells, VASP's r²SCAN+rVV10 gave the saddles' heights over their two ends within 0.008 eV of this program's on average (1.0% of their mean size), and 0.04 eV at worst."], "search": "The learned potential PET-MAD relaxed 69 starts, and then 32 changes to the lowest. Some were set aside, as it bonded to a spectator (6 starts); a spectator broke up (6 starts). Another learned potential relaxed the lowest again. DFT relaxed 4 of the proposed structures.", "reaction": "CH3(g) → CH3*", "its_energy_eV": {"covered": {"rev-vdW-DF2": -2.61, "r²SCAN+rVV10": -2.57, "optB88-vdW": -2.5, "RPBE": -1.84, "range": "0.77 eV, 32% of their mean size (0.11 eV without RPBE)", "signs": "agree"}, "clean": {"rev-vdW-DF2": -2.68, "r²SCAN+rVV10": -2.65, "optB88-vdW": -2.58, "RPBE": -2.04}}, "rise_from_the_clean_face_eV": {"rev-vdW-DF2": 0.08, "r²SCAN+rVV10": 0.08, "optB88-vdW": 0.08, "RPBE": 0.2, "range": "0.12 eV, 109% of their mean size (0.00 eV without RPBE)", "signs": "agree"}, "in_rev-vdW-DF2": {"bonded": "C to 3 Mo", "bonded_on_the_clean_face": "C to 3 Mo", "bonds_to_the_slab_Å": {"C1–Mo(s)": [2.29, 2.45, 2.45]}, "own_bonds_Å": {"C1–H2": 1.13, "C1–H3": 1.11, "C1–H4": 1.13}, "bader_charge_e": -0.55, "bader_charges_e": {"C1": -0.52, "H2": -0.03, "H3": 0.02, "H4": -0.02}, "work_function_eV": {"the_layer_alone": 3.73, "with_it": 3.67}, "wavenumbers_cm-1": "219 232 369 403 443 591 1218 1252 1327 2621 2663 2851", "to_the_nearest_spectators_Å": ["H3–H(l) 2.39", "H2–H(l) 3.49", "H4–H(l) 3.57"], "structure_Å": "C1 0.00 0.00 1.63; H2 0.05 1.08 1.99; H3 0.76 -0.52 2.25; H4 -1.00 -0.37 2.02; Mo(s) -1.54 -0.81 -0.09; Mo(s) 0.24 1.69 -0.12; Mo(s) 1.19 -0.85 -0.13; H(l) 1.72 -2.69 2.63; H(l) 2.48 3.51 2.58; H(l) -4.55 -0.71 2.13"}, "notes": ["Some of the clean face's values are from a cell of another width."], "run_times": ["a search for a fragment's layers with the learned potential PET-MAD (172 atoms): 2,164 s on 16 vCPUs (Intel Xeon).", "anneals by molecular dynamics, and relaxations with a learned potential, and not DFT (136 atoms): 90 s on one shared H100.", "relaxations with a learned potential, and not DFT, 2 runs (136 to 140 atoms): 2 to 3 s each on one shared H100.", "rev-vdW-DF2 relaxation of a slab in our DFT code, 8 runs (136 to 140 atoms): 172 to 452 s each on 16 vCPUs (AMD EPYC, Intel Xeon).", "rev-vdW-DF2 single point on a slab in our DFT code, with a search for lower electronic states, 4 runs (136 to 140 atoms): 117 to 1,660 s each on 16 vCPUs (AMD EPYC, Intel Xeon).", "a search for a fragment's poses with the learned potential PET-MAD (104 atoms): 92 s on 16 vCPUs (AMD EPYC).", "a search for a fragment's poses among spectators with the learned potential PET-MAD (140 atoms): 495 s on 16 vCPUs (Intel Xeon).", "r²SCAN+rVV10 single point on a slab in our DFT code, with a search for lower electronic states, 2 runs (136 to 140 atoms): 258 to 431 s each on 16 vCPUs (AMD EPYC, Intel Xeon).", "optB88-vdW single point on a slab in our DFT code, with a search for lower electronic states, 2 runs (136 to 140 atoms): 295 to 694 s each on 16 vCPUs (Intel Xeon).", "RPBE single point on a slab in our DFT code, with a search for lower electronic states, 2 runs (136 to 140 atoms): 91 to 126 s each on 16 vCPUs (AMD EPYC, Intel Xeon).", "rev-vdW-DF2 force constants of an adsorbate by finite differences in our DFT code (140 atoms): 752 s on 16 vCPUs (AMD EPYC)."]}